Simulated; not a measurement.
{"formula": "MgIr4Zn8", "space_group": "I4/mmm", "property": "optical response and colour of a metal", "method": {"name": "r²SCAN", "program": "dft", "known_error": "In our tests on 21 metals, its reflectance near 633 nm missed the measured one by 4 percentage points in the median, but by 19 to 28 in copper, TiN and AuAl₂, and in an earlier test by 38 in VN."}, "notes": ["The spectrum is that of independent particles, without local fields or spin–orbit coupling. The free electrons' damping isn't calculated, but taken as 0.1 eV. The transitions between bands are smeared by 0.1 eV, and their lifetimes, which would smooth peaks and dips, are left out.", "A reflectance is a flat surface's at normal incidence, and the colour is that of its mirror reflection in daylight. They and ε are means over polarisations. The film is free-standing and has that mean ε, and the sunlight is AM1.5G. The sphere is far smaller than the wavelength, and a value for a range is a mean over photon energy.", "The lowest plasmon is taken as the first energy at which ε₁ rises through zero with an ε₂ under 2, or under 5 if that zero is sharp. The strongest peak of energy loss can lie far higher. Over 8 eV ε₁ often grazes zero, so the plasmon can be many eV wide, and another zero could have counted. Its energy hasn't been tested against measurement."], "values": {"unscreened_plasma_energy_of_free_electrons_eV": 6.47, "least_unscreened_plasma_energy_over_polarisations_eV": 5.15, "polarisation_of_plasmon_and_onset": "across c", "lowest_plasmon_eV": 13.42, "interband_onset_eV": null, "reflectance_percent": {"450 nm": 37, "550 nm": 44, "633 nm": 55, "650 nm": 57}, "permittivity_at_633_nm": {"ε1": -4.6, "ε2": 6.7}, "interband_ε2": {"0.5 eV": 18, "0.75 eV": 12, "1 eV": 9.6, "1.25 eV": 8.5, "1.5 eV": 7.5, "2 eV": 6.2, "3 eV": 6.4, "5 eV": 13}, "plasmonic_quality_−ε1/ε2_at_633_nm": 0.68, "colour_CIELAB": {"L*": 73, "a*": 5, "b*": 10, "C*": 11}, "sunlight_absorbed_by_an_opaque_piece_percent": 37, "daylight_through_a_10_nm_film_percent": 52, "width_of_hyperbolic_range_eV": 0.0, "absorption_of_a_small_sphere_in_water_um2_per_um3": {"400 to 700 nm": 29, "700 to 1350 nm": 7.0}, "mean_interband_ε2_from_800_to_2500_nm": 10}, "structure": {"cell": {"a": 8.466, "c": 5.605}, "sites": [["Mg", "2a", 0, 0, 0], ["Ir", "8f", 0.25, 0.25, 0.25], ["Zn", "8i", 0.3126, 0, 0], ["Zn", "8j", 0.2653, 0.5, 0]], "relaxed_in": "r²SCAN", "starting_structure": "a guess, made by putting other elements into a known structure and scaling its cell"}, "ground_state": {"method": "r²SCAN", "program": "dft", "energy_above_hull_meV_per_atom": 50, "magnetic_order": "none"}, "notes_on_the_results": {"notes": ["The free electrons' plasma energy is 6.47 eV (7.0 across c and 5.2 along c). The plasmon is given for light polarised across c, where the crystal conducts best. That polarisation's ε₁ first rises through zero at 3.10 eV, but with an ε₂ of 5.9 that is too damped to count as a plasmon. The lowest zero that is sharp, or has little loss, is the plasmon at 13.42 eV.", "Up to 8 eV, the mean ε₂ of the transitions between bands has a local peak of 13 at 4.9 eV. For light polarised across c, the ε₂ of the transitions between bands is already over 1 at 0.3 eV, the lowest energy that is looked at, so no onset is given. A clear window, in which it stays under 1 just above the plasmon, is looked for only where the plasmon lies under 5 eV.", "At 633 nm, by axis, ε is −7.4 + 6.6i across c and 1.1 + 6.9i along c. Depending on the polarisation, it reflects 66% across c and 33% along c, a contrast of 33 points.", "Between 0.5 and 5 eV, a small sphere of it in water absorbs with its most prominent peak at 3.16 eV, where its cross-section for each volume is 34 μm² per μm³ and ε is 0.20 + 5.8i for the polarisation that absorbs most. The sphere's plasmon needs ε₁ near −3.5 and a small ε₂.", "From 1.83 eV to 3.10 eV, ε₁ is negative for one polarisation and positive for another, and that is the widest of several such stretches. But to count as hyperbolic it has to be larger in size than ε₂ in both, and no such range is 0.05 eV wide. Within that stretch it comes nearest at 2.27 eV, where ε is −3.8 + 6.8i across c and 3.3 + 5.9i along c."]}, "run_times": {"this_property": ["r²SCAN single point with independent-particle optics (13 atoms, 320 k-points, 80-point k-mesh for the optics, 171 bands, k·p interpolation between the k-points): 99 s on 4 vCPUs (AMD EPYC)."]}}